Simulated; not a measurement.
{"subject": "Segregation of Sc in place of Al to the coincidence interface of Al3Sc(111) with Ru(0001)", "series": ["Guests in place of Al at the coincidence interface of Al3Sc(111) with Ru(0001), in which the guest changes", "Sc in place of Al at the interfaces of Al3Sc (L12), in which the other material or the faces that meet changes"], "method": "Plane-wave PAW r²SCAN, at a cutoff of 450 eV, with no spin–orbit coupling, zero-point energy or entropy. The periodic cell has 124 sites and one guest for every 0.87 nm² of the interface, 10.0 Å from its images. Its size is fixed, and its second interface, whose atoms are held, is 14.1 Å away across the Al3Sc. The learned potential PET-MAD proposed forms at the interface from 48 starts. r²SCAN relaxed 7 of those forms, mostly the likeliest to be lowest. The perfect crystal, in a cell of 108 sites, was searched likewise. A guest beside a vacancy wasn't tried, and a large one may lie lower there. Nor was it tried on the sites of the Ru or inside that, where it may lie lower. Relaxations ran to 0.015 eV/Å, looser than the program's default, on 4 k-points with a Gaussian smearing of 0.25 eV. Each energy is a single point on 27 k-points, at a smearing of 0.15 eV, with a search for lower electronic states, extrapolated to no smearing. In those the program solves a few k-points and interpolates to the rest, which isn't its default, and the search's trials take a coarser mesh. The other cells' meshes are about as dense. The other methods are such single points on r²SCAN's lowest structures, scaled to their own volume of Al3Sc: PBEsol (360 eV, lengths × 0.9961) and RPBE (360 eV, lengths × 1.0128). Neighbours are an element's atoms up to 1.25 times as far as its nearest. A Bader charge is left out where the program warned that the basins are ill-defined. A segregation energy is a form's energy less that of the guest's lowest form in the perfect crystal, so a negative one means that the interface binds it. Whether the guest would dissolve or precipitate isn't tested.", "known_errors": "In our tests on 6 cases at interfaces, twice the area moved the lowest segregation energy by 0.04 eV on average (8% of the mean size, and at most 0.11 eV), and the change in the work of separation by 0.07 eV on average (8% of the mean size, and at most 0.18 eV). Harder searches on other potentials found a form over 0.05 eV lower, in the bulk or at the interface, in none of 20 random cases, and on the faces in 4 of 20. None of those tests had a compound wire or SiO2. ", "lab_check": "Too few measurements could be compared to pass or fail our segregation energies at interfaces. Against the only one, a loosely measured enthalpy at Al's interface with Al₂O₃, r²SCAN bound the guest too weakly, by 57% of the measured size.", "clean_interface": {"method": "r²SCAN", "surface_cells_of_wire_and_partner": [3, 13], "angle_between_their_shortest_lattice_vectors_deg": 16.1, "wire_strain_percent": 0, "partner_principal_strains_percent": [2.7, 2.7], "wire_thickness_A": 14.1, "partner_thickness_A": 8.5, "wire_atoms_in_a_full_layer": 12, "wire_atoms_added_at_the_interface": 0, "wires_outer_layers": [{"atoms": 12, "spacing_from_the_partners_first_layer_A": 2.17}], "pairs_across_the_interface": {"Al-Ru": {"shortest_A": 2.42, "within_3.2_A": {"pairs_per_nm2": 31.1, "mean_A": 2.71}}, "Sc-Ru": {"shortest_A": 2.45, "within_3.79_A": {"pairs_per_nm2": 15.0, "mean_A": 3.11}}}, "work_of_separation_J_m2": 3.97, "work_of_parting_one_layer_within_the_wire_J_m2": 2.54, "found_by": "learned potentials' searches over translations and the number of the wire's formula units, with the lowest forms relaxed in r²SCAN. The orientation and termination were chosen, and the interface was kept sharp."}, "in_the_perfect_crystal": [{"form": "in place of Al", "r²SCAN": {"site_without_the_guest": {"neighbours": "4 Sc at a mean 2.89 Å and 8 Al at a mean 2.89 Å", "Voronoi_volume_A3": 17.1}, "guest_to_neighbours_A": {"Al": [2.9, 2.9, 2.9, 2.9, 2.91, 2.91, 2.91, 2.91], "Sc": [2.97, 2.97, 2.97, 2.97]}, "guest_Voronoi_volume_A3": 17.7, "largest_move_of_the_host_A": 0.08, "guest_Bader_charge_e": 1.21, "guest_Hirshfeld_moment_muB": 0.21}, "PBEsol": {"guest_Hirshfeld_moment_muB": 0.0}, "RPBE": {"guest_Hirshfeld_moment_muB": 0.0}}], "at_the_interface": [{"form": "in place of Al, 1.1 Å from the plane", "such_places_per_nm2": 3.46, "r²SCAN": {"site_without_the_guest": {"neighbours": "3 Ru at a mean 2.71 Å, 6 Al at a mean 2.90 Å and 3 Sc at a mean 2.96 Å", "Voronoi_volume_A3": 16.5}, "guest_to_neighbours_A": {"Ru": [2.48, 2.82, 2.92], "Al": [2.78, 2.95, 2.96, 2.97, 3.01, 3.17], "Sc": [2.98, 3.02, 3.22]}, "guest_Voronoi_volume_A3": 17.7, "largest_move_of_the_host_A": 0.25, "guest_Hirshfeld_moment_muB": 0.0, "segregation_energy_eV": -0.6}, "PBEsol": {"guest_Hirshfeld_moment_muB": 0.0}, "RPBE": {"guest_Hirshfeld_moment_muB": 0.0}}, {"form": "in place of Al, 1.0 Å from the plane", "such_places_per_nm2": 3.46, "r²SCAN": {"site_without_the_guest": {"neighbours": "3 Ru at a mean 2.69 Å, 6 Al at a mean 2.95 Å and 3 Sc at a mean 2.89 Å", "Voronoi_volume_A3": 16.4}, "guest_to_neighbours_A": {"Ru": [2.4, 2.8, 2.87], "Al": [2.76, 2.94, 2.99, 3.09, 3.1, 3.1], "Sc": [2.97, 2.99, 3.04]}, "guest_Voronoi_volume_A3": 17.3, "largest_move_of_the_host_A": 0.18, "guest_Bader_charge_e": 1.28, "guest_Hirshfeld_moment_muB": 0.0, "segregation_energy_eV": -0.49}}, {"form": "in place of Al, 1.0 Å from the plane (the tightest site)", "such_places_per_nm2": 3.46, "r²SCAN": {"site_without_the_guest": {"neighbours": "3 Ru at a mean 2.74 Å, 6 Al at a mean 2.92 Å and 3 Sc at a mean 2.93 Å", "Voronoi_volume_A3": 16.2}, "guest_to_neighbours_A": {"Ru": [2.53, 2.53, 3.11, 3.17], "Al": [2.74, 2.76, 3.04, 3.05, 3.1, 3.15], "Sc": [2.96, 3.01, 3.14]}, "guest_Voronoi_volume_A3": 17.1, "largest_move_of_the_host_A": 0.17, "guest_Bader_charge_e": 1.32, "guest_Hirshfeld_moment_muB": 0.0, "segregation_energy_eV": -0.33}}, {"form": "in place of Al, 3.5 Å from the plane", "such_places_per_nm2": 3.46, "r²SCAN": {"site_without_the_guest": {"neighbours": "8 Al at a mean 2.91 Å and 4 Sc at a mean 2.89 Å", "Voronoi_volume_A3": 17.3}, "guest_to_neighbours_A": {"Al": [2.85, 2.87, 2.88, 2.95, 2.96, 2.97, 2.99, 3.02], "Sc": [2.93, 2.94, 3.01, 3.02]}, "guest_Voronoi_volume_A3": 18.1, "largest_move_of_the_host_A": 0.13, "guest_Bader_charge_e": 1.21, "guest_Hirshfeld_moment_muB": 0.0, "segregation_energy_eV": -0.19}}, {"form": "in place of Al, 3.5 Å from the plane", "such_places_per_nm2": 3.46, "r²SCAN": {"site_without_the_guest": {"neighbours": "4 Sc at a mean 2.86 Å and 8 Al at a mean 2.92 Å", "Voronoi_volume_A3": 17.1}, "guest_to_neighbours_A": {"Al": [2.89, 2.89, 2.92, 2.93, 2.94, 2.95, 2.95, 2.95], "Sc": [2.92, 2.92, 2.96, 2.99]}, "guest_Voronoi_volume_A3": 17.8, "largest_move_of_the_host_A": 0.11, "guest_Bader_charge_e": 1.2, "guest_Hirshfeld_moment_muB": 0.0, "segregation_energy_eV": -0.15}}, {"form": "in place of Al, 3.5 Å from the plane (the roomiest site)", "such_places_per_nm2": 3.46, "r²SCAN": {"site_without_the_guest": {"neighbours": "8 Al at a mean 2.92 Å and 4 Sc at a mean 2.90 Å", "Voronoi_volume_A3": 17.5}, "guest_to_neighbours_A": {"Al": [2.85, 2.85, 2.91, 2.95, 3.0, 3.0, 3.02, 3.03], "Sc": [2.94, 3.0, 3.02, 3.02]}, "guest_Voronoi_volume_A3": 18.4, "largest_move_of_the_host_A": 0.13, "guest_Bader_charge_e": 1.21, "guest_Hirshfeld_moment_muB": 0.0, "segregation_energy_eV": -0.14}}], "lowest_form": {"segregation_energy_eV": {"r²SCAN": -0.6, "PBEsol": -0.52, "RPBE": -0.46}, "agreement": "The methods agree on the sign. In r²SCAN, PBEsol and RPBE the interface binds the guest. They span 0.14 eV, or 23% of the largest."}, "cohesion": {"method": "The cell is parted between its two materials by 13 Å of vacuum, with a dipole correction, and relaxed. The change in the work of separation is the guest's energy on the faces less that in its lowest form at the interface (Rice and Wang's measure), so a positive one strengthens it and a negative one embrittles it. This is ideal brittle parting, with no plasticity, and it matters only as far as the guest gathers there. r²SCAN relaxed 4 of the potential's forms on the faces. The two materials stay joined at the cell's second interface.", "lab_check": "This sort missed its lab check, of the sign of a guest's effect on adhesion. With the guest in the lowest form that counted on either face, r²SCAN (in some cases r²SCAN+rVV10) had the right sign in 12 of 13 cases where it lowers a measured adhesion, and in 6 of 11 where it raises one (3 of 11 before we found values on oxides' faces unsound, and stopped counting them). With the guest kept on the wire's face those were 9 of 13 and 9 of 11. Most of the measurements are loose, and a bare face can be far more reactive than a real one.", "doubts": ["Some of these results are doubtful; see the notes after them."], "with_the_guest_on_the_face_of_the_wire": {"form": "in place of Al, 0.3 Å beyond the outermost plane of the face of Al3Sc", "r²SCAN": {"site_without_the_guest": {"neighbours": "6 Al at a mean 2.91 Å and 3 Sc at a mean 2.94 Å"}, "guest_off_that_site_A": 0.31, "guest_to_neighbours_A": {"Al": [2.95, 2.96, 2.99, 3.0, 3.18, 3.18], "Sc": [2.97, 2.98, 3.27]}, "largest_move_of_the_host_A": 0.1, "guest_Bader_charge_e": 1.13, "guest_Hirshfeld_moment_muB": 0.52, "change_in_work_function_eV": -0.29, "segregation_energy_eV": -0.67}, "PBEsol": {"guest_Hirshfeld_moment_muB": 0.0}, "RPBE": {"guest_Hirshfeld_moment_muB": 0.26}, "change_in_work_of_separation_eV_per_guest": {"r²SCAN": -0.07, "PBEsol": 0.03, "RPBE": 0.03}, "at_this_coverage": {"r²SCAN": {"J_m2": -0.01, "percent_of_the_clean_work": -0.3}}, "agreement": "In r²SCAN it lowers the work of this parting, which isn't the easiest. In PBEsol and RPBE the value is within 0.05 eV of zero. They span 0.10 eV, or 143% of the largest."}, "with_the_guest_on_the_face_of_the_other_material": {"form": "1.9 Å beyond the outermost plane of the face of Ru, with one Al site left empty on the other face", "r²SCAN": {"site_without_the_guest": {"neighbours": "6 Al at a mean 2.91 Å and 3 Sc at a mean 2.94 Å"}, "guest_to_neighbours_A": {"Ru": [2.54, 2.54, 2.55]}, "largest_move_of_the_host_A": 0.2, "guest_Bader_charge_e": 1.31, "guest_Hirshfeld_moment_muB": 0.0, "change_in_work_function_eV": -1.17, "segregation_energy_eV": -1.11}, "PBEsol": {"guest_Hirshfeld_moment_muB": 0.0}, "RPBE": {"guest_Hirshfeld_moment_muB": 0.0}, "change_in_work_of_separation_eV_per_guest": {"r²SCAN": -0.52, "PBEsol": -0.5, "RPBE": -0.34}, "at_this_coverage": {"r²SCAN": {"J_m2": -0.1, "percent_of_the_clean_work": -2.4}}, "agreement": "The methods agree on the sign. In r²SCAN, PBEsol and RPBE it lowers the work of separation of the interface. They span 0.18 eV, or 35% of the largest."}, "notes_on_the_results": {"doubts": ["The clean Al3Sc parts more easily within itself, so this isn't where the joint would break, and its own atoms may also gain by staying on the other face."]}}, "structure": {"about": "The lowest form at the interface, relaxed in r²SCAN, in Å, from the guest outwards. The interface is normal to z.", "cell": [[8.669, 5.005, 0.0], [-8.669, 5.005, 0.0], [0.0, 0.0, 22.54]], "atoms": "Sc 0.00 0.00 0.00; Ru 0.85 -0.85 2.17; Al -1.09 2.56 0.09; Ru -1.79 0.07 2.19; Ru 0.16 1.95 2.16; Al -2.92 -0.42 0.10; Al 0.33 1.50 -2.53; Al -1.17 -1.07 -2.51; Sc 1.78 2.38 -0.19; Al 1.78 -2.43 -0.01; Sc -1.17 -2.77 -0.15; Al 3.16 -0.21 0.00; Sc 1.74 -1.00 -2.52; Ru 2.80 1.20 2.07; Ru -1.18 -2.63 2.32; Al -2.56 1.44 -2.46; Al 0.32 -3.50 -2.47; Al 3.21 1.46 -2.48; Ru -2.53 2.78 2.15; Ru 3.45 -1.57 2.12; Ru 1.43 -3.54 2.13; Ru 1.27 0.79 4.22; Ru -0.73 -1.10 4.29; Sc -3.98 2.29 -0.14; Ru -1.42 1.62 4.25; Ru -3.81 -1.86 2.18; Sc -1.10 3.99 -2.46; Sc -4.05 -1.06 -2.45; Ru -4.46 0.78 2.14; Sc -1.15 0.65 -4.84; Al 4.60 2.04 -0.01; Ru 1.94 -1.95 4.25; Al 0.29 -1.85 -4.85; Al 1.74 0.65 -4.85; Al 4.66 -1.02 -2.46; Ru -3.38 -0.33 4.26; Al -5.52 -0.11 0.03; Ru 0.58 3.52 4.22; Ru 3.89 0.00 4.21; Ru -0.07 -3.84 4.27; Al 0.29 3.17 -4.85; Al -2.60 -1.85 -4.84; Ru 5.42 0.51 2.13; Ru -2.76 -3.05 4.27; Ru 3.25 2.72 4.20; Al 3.19 -1.85 -4.85; Al -5.49 1.50 -2.45; Al 6.19 -0.30 -0.03; Al -2.59 3.15 -4.83; Ru -4.07 2.34 4.25; Al -4.04 0.65 -4.83; Ru 0.83 -0.75 6.31; Ru 0.15 1.99 6.27; Ru -1.84 0.09 6.32; Sc 4.63 0.64 -4.83; Al 6.08 1.45 -2.48; Ru -1.18 -2.66 6.31; Ru 2.80 1.17 6.27; Ru -6.57 -1.12 2.11; Al 0.30 -0.18 -7.19; Ru -2.54 2.76 6.32; Ru 1.53 -3.48 6.31; Ru 3.48 -1.53 6.31; Ru -6.04 0.40 4.23; Al -6.91 -0.99 -2.50; Al -5.47 -1.84 -4.84; Ru -3.85 -1.89 6.31; Al -1.16 2.33 -7.20; Al -2.61 -0.18 -7.19; Sc 1.73 2.33 -7.20; Sc -1.16 -2.68 -7.20; Ru -4.49 0.81 6.32; Ru 6.55 -0.72 4.24; Ru -0.54 4.66 6.31; Al 1.73 -2.68 -7.20; Al 3.18 -0.18 -7.20; Al -8.15 -0.05 -0.03; Ru 5.42 0.40 6.31; Ru 8.07 -0.34 2.14; Ru 1.15 0.80 8.32; Sc -6.92 0.66 -4.83; Ru -0.77 -1.12 8.38; Sc -4.05 2.33 -7.21; Al 0.28 4.83 -7.19; Ru -1.36 1.73 8.42; Ru 1.88 -1.94 8.38; Al 4.62 2.34 -7.19; Al 7.52 0.65 -4.83; Ru -3.34 -0.38 8.38; Al -5.49 -0.17 -7.20; Ru 0.66 3.59 8.32; Ru -6.49 -1.14 6.27; Ru -0.05 -3.79 8.38; Ru 3.77 -0.01 8.42; Ru -2.72 -3.08 8.38; Ru 3.32 2.63 8.32; Al 6.07 -0.18 -7.19; Al 0.30 1.49 -9.54; Ru -4.07 2.34 8.46; Al -1.16 -1.03 -9.55; Sc 1.74 -1.02 -9.56; Al -2.62 1.50 -9.57; Al 3.17 1.52 -9.54; Al 0.26 -3.50 -9.54; Ru -5.95 0.30 8.42; Sc -4.04 -0.98 -9.56; Sc -1.19 4.00 -9.56; Al 1.70 3.99 -9.54; Al -2.59 -3.49 -9.55; Al 0.34 -1.86 10.49; Ru 6.58 -0.67 8.38; Al 4.62 -1.01 -9.58; Sc -1.12 0.56 10.69; Al 1.87 0.68 10.63; Al -2.64 -1.75 10.49; Al 0.19 3.03 10.63; Al 3.24 -1.76 10.50; Al -5.50 1.50 -9.58; Al -2.60 3.07 10.50; Al -4.17 0.71 10.50; Sc 4.67 0.78 10.69; Al -5.60 -1.69 10.63; Sc -7.09 0.68 10.69; Al 7.42 0.62 10.49"}, "run_times": ["relaxations with the learned potential PET-MAD, which propose the guest's sites, 3 runs (108 to 124 atoms): 69 to 156 s each on 16 vCPUs (AMD EPYC, Intel Xeon).", "r²SCAN relaxation, 18 runs (108 to 124 atoms): 72 to 598 s each on 8 vCPUs (AMD EPYC, Intel Xeon).", "r²SCAN single point, with a search for lower electronic states, in the DFT code, 2 runs (108 atoms): 221 to 439 s each on 8 vCPUs (AMD EPYC).", "PBEsol stresses of the perfect crystal, for its lattice, in the DFT code (4 atoms): 5 s on 16 vCPUs (AMD EPYC).", "PBEsol single point, with a search for lower electronic states, in the DFT code, 4 runs (108 to 124 atoms): 132 to 496 s each on 16 vCPUs (AMD EPYC, Intel Xeon).", "PBEsol single point, with a search for lower electronic states, in the DFT code (108 atoms): 75 s on 8 vCPUs (AMD EPYC).", "RPBE stresses of the perfect crystal, for its lattice, in the DFT code (4 atoms): 5 s on 16 vCPUs (AMD EPYC).", "RPBE single point, with a search for lower electronic states, in the DFT code, 4 runs (108 to 124 atoms): 128 to 1,339 s each on 16 vCPUs (AMD EPYC, Intel Xeon).", "RPBE single point, with a search for lower electronic states, in the DFT code (108 atoms): 100 s on 8 vCPUs (AMD EPYC).", "r²SCAN single point, with a search for lower electronic states, in the DFT code, 9 runs (124 atoms): 342 to 2,069 s each on 16 vCPUs (AMD EPYC, Intel Xeon).", "r²SCAN single point, with a search for lower electronic states, in the DFT code (124 atoms): 45 s on one H200.", "PBEsol single point, with a search for lower electronic states, in the DFT code (124 atoms): 23 s on one H100.", "PBEsol single point, with a search for lower electronic states, in the DFT code (124 atoms): 22 s on one H200.", "RPBE single point, with a search for lower electronic states, in the DFT code (124 atoms): 26 s on one H100.", "RPBE single point, with a search for lower electronic states, in the DFT code (124 atoms): 21 s on one H200."]}